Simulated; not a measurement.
{"formula": "CaZnSn", "space_group": "P6_3mc", "property": "electron–phonon coupling and superconductivity", "method": {"name": "Harmonic phonons and their coupling to the electrons by linear response in r²SCAN, without spin–orbit coupling, and then the isotropic Eliashberg equations, with an assumed μ* of 0.13, the conventional value (arXiv:cond-mat/9604124), which we take at the phonons' root mean square energy", "program": "dft", "known_error": "In our tests on 39 superconductors it gave 0.3 to 5.5 times the measured transition temperature, and typically 1.3 times, on 20 its λ was typically 1.5 times the value inferred from experiment, and a few metals that hardly superconduct, or don't, got transitions of up to 12 K."}, "notes": ["The mesh of phonons stands for a supercell 14 Å wide. The electrons' smearing of 0.4 eV, with which the phonons were calculated, can hide a weak charge-density wave. For the sums over the Fermi surface, the phonons and their coupling were interpolated onto a much denser mesh.", "A transition temperature of zero means that none was found down to 0.1 K."], "caution": "Some of these results are doubtful; see the notes after them.", "values": {"electron_phonon_coupling_lambda": 0.09, "lambda_by_the_element_that_moves": {"Ca": 0.02, "Zn": 0.03, "Sn": 0.03}, "three_lowest_branches_share_of_lambda_percent": 27, "most_strongly_coupled_share_of_the_zone_that_gives_half_of_lambda_percent": 10, "superconducting_temperature_K": 0.0, "superconducting_temperature_at_other_mu_star_K": {"0.10": 0, "0.16": 0}, "superconducting_temperature_anisotropic_K": 0.0, "sommerfeld_coefficient_with_phonon_enhancement_mJ_per_K2_per_mol_of_formula_units": 0.65, "states_of_both_spins_at_fermi_level_per_eV_per_atom": 0.08, "plasma_energy_eV": 1.6, "root_mean_square_fermi_speed_1e6_m_per_s": 0.54, "coupling_weighted_logarithmic_mean_phonon_energy_meV": 13, "coupling_weighted_root_mean_square_phonon_energy_meV": 16, "lambda_times_mean_square_phonon_energy_meV2": 21, "phonon_energy_below_which_half_of_lambda_lies_meV": 13, "highest_phonon_energy_meV": 28}, "structure": {"cell": {"a": 4.644, "c": 7.579}, "sites": [["Ca", "2a", 0, 0, 0], ["Zn", "2b", "1/3", "2/3", 0.1882], ["Sn", "2b", "1/3", "2/3", 0.7802]], "relaxed_in": "r²SCAN", "starting_structure": "a measured one from the Crystallography Open Database"}, "ground_state": {"method": "r²SCAN", "program": "dft", "energy_above_hull_meV_per_atom": 0, "magnetic_order": "none"}, "notes_on_the_results": {"notes": ["With an eighth of the points on the mesh for the Fermi surface, λ comes out 6% lower. That is usually mostly the coarser mesh's own error, and no error bar. The full mesh's density of states is within 3% of the converged one. The phonons' own mesh wasn't refined. At q = (0.5, 0, 0) and q = (0.5, 0, 0.5) in the reciprocal axes of the cell that is given, where a distortion would double the primitive cell, the phonons are merely interpolated, so an instability there could be missed."]}, "run_times": {"this_property": ["r²SCAN single point, 2 runs (6 atoms): 7 s (75 k-points) and 17 s (847 k-points) on 4 vCPUs (AMD EPYC).", "r²SCAN relaxation (6 atoms, 320 k-points, 2 steps): 12 s on 4 vCPUs (AMD EPYC).", "r²SCAN DFPT electron–phonon coupling with its ground state, Boltzmann resistivity and Eliashberg equations (6 atoms, 144 k-points, 18-point q-mesh, 3,888-point fine k- and q-mesh): 38 min on 16 vCPUs (AMD EPYC).", "Together these used 10 vCPU-hours."]}}